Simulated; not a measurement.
{"formula": "CsEuHgTe3", "space_group": "Cmcm", "property": "relaxed structure and formation energy", "method": {"name": "r²SCAN+rVV10", "program": "our DFT code"}, "notes": ["A learned potential took the relaxation's first steps, and DFT finished it. No distortion of lower symmetry was looked for, except any that an order of spins or orbitals brings, so the crystal may be unstable against one.", "The values with spin–orbit coupling rest on a further run, with no atom moved and the spins started along c. All the others leave it out. In our tests on six compounds, our DFT code and VASP differed by 0.01 eV per atom on average in the coupling's effect on the formation energy.", "The hull is built from a list of measured and predicted phases of these elements, in the same method. Most of those were relaxed by a learned potential and then loosely by DFT, which in a few left the potential's cell as it was.", "The states at the Fermi level are averaged over about 0.1 eV.", "A label such as Te1 counts that element's sites, in the structure's order.", "Our list of phases has no other structure of this formula, so none was compared.", "r²SCAN puts Eu's filled 4f levels too high, which narrows the gap of a compound of divalent Eu or closes it, and its volume can be 5% too small."], "caution": "Some of these results are doubtful; see the notes after them.", "structure": {"cell": {"a": 4.543, "b": 16.658, "c": 11.971}, "sites": [["Cs", "4c", 0, 0.2527, 0.25], ["Eu", "4a", 0, 0, 0], ["Hg", "4c", 0, 0.5461, 0.25], ["Te", "4c", 0, 0.9362, 0.25], ["Te", "8f", 0, 0.37, 0.5477]], "relaxed_in": "r²SCAN+rVV10", "before_relaxation": {"source": "a calculated one, made by putting other elements into a structure from the Materials Project or the Crystallography Open Database and relaxing it with the learned potential PET-OMat", "space_group": "Cmcm", "cell": {"a": 4.647, "b": 17.392, "c": 12.118}, "sites": [["Cs", "4c", 0, 0.2508, 0.25], ["Eu", "4a", 0, 0, 0], ["Hg", "4c", 0, 0.54, 0.25], ["Te", "4c", 0, 0.9354, 0.25], ["Te", "8f", 0, 0.376, 0.5502]]}}, "values": {"formation_energy_eV_per_atom": -1.091, "energy_above_hull_meV_per_atom": 15, "cohesive_energy_eV_per_atom": 3.0, "band_gap_eV": 0.0, "states_at_fermi_level_per_eV_per_atom": 0.58, "unenhanced_sommerfeld_coefficient_mJ_per_K2_per_mol_of_atoms": 1.36, "density_g_per_cm3": 6.37, "volume_Å3_per_atom": 37.75, "magnetic_order": "antiferromagnetic", "kind_of_order_is_decided_in_this_method": false, "net_moment_μB_per_formula_unit": 0.0, "formation_energy_with_spin_orbit_eV_per_atom": -1.111, "band_gap_with_spin_orbit_eV": 0.0, "states_at_fermi_level_with_spin_orbit_per_eV_per_atom": 0.65, "dimensions_of_bonding": 3, "is_polar": false, "nearest_neighbours_Å": {"Hg–Te": 2.8, "Eu–Te": 3.18, "Cs–Te": 3.81}, "neighbours": {"Cs": "8 Te (2 at 3.81, 4 at 3.90 and 2 at 4.06 Å)", "Eu": "6 Te (2 at 3.18 and 4 at 3.19 Å) [EuTe₆ octahedron, angles 87 to 93°]", "Hg": "4 Te (2 at 2.80 and 2 at 2.92 Å) [HgTe₄ tetrahedron, angles 102 to 120°]", "Te1": "2 Hg at 2.92 Å, 2 Eu at 3.18 Å and 2 Cs at 3.81 Å", "Te2": "1 Hg at 2.80 Å, 2 Eu at 3.19 Å and 3 Cs (2 at 3.90 and 1 at 4.06 Å)"}, "shortest_distances_of_other_pairs_Å": {"Eu–Hg": 3.83}, "lowest_mixture_of_other_formulas": [{"formula": "Cs2Hg3Te4", "space_group": "Ibam", "share_of_atoms": 0.5, "formation_energy_eV_per_atom": -0.629, "structure_is_by_analogy": true}, {"formula": "CsEu3Te4", "space_group": "P6_3/mmc", "share_of_atoms": 0.346, "formation_energy_eV_per_atom": -1.773, "structure_is_by_analogy": true}, {"formula": "EuTe2", "space_group": "P4/nmm", "share_of_atoms": 0.111, "formation_energy_eV_per_atom": -1.341, "structure_is_by_analogy": true}, {"formula": "Cs2Te5", "space_group": "Cmcm", "share_of_atoms": 0.043, "formation_energy_eV_per_atom": -0.686, "structure_is_from": "the Materials Project"}], "energy_above_that_mixture_meV_per_atom": 15}, "notes_on_the_results": {"notes": ["Through its 6 Te, Eu shares edges with 2 Eu and 4 Hg, and corners with 2 Eu (Eu–Te–Eu 141°). Through its 4 Te, Hg shares edges with 4 Eu, and corners with 2 Hg (Hg–Te–Hg 102°). That count leaves out Cs.", "The formation energy is relative to bcc Cs, distorted bcc Eu (antiferromagnetic in r²SCAN+rVV10), solid Hg and trigonal Te.", "The magnetic order is undecided, since the lowest states are too close to rank with confidence.", "r²SCAN+rVV10 can choose the wrong magnetic order in a metal."], "on_the_method": {"known_error": "On compounds with a large volume per atom in our tests, it missed measured formation enthalpies by 0.06 eV per atom and volumes by 1.7% on average. Its competing phases and elements may have used any of our builds. Put on one zero, their energies agreed within 0.13 meV per atom in nine of ten, but about one magnetic run in fifty ended in another state."}}, "run_times": {"relaxation_and_ground_state": ["Our DFT code, r²SCAN+rVV10 single point (12 atoms, 24 k-points, spin-polarised): 44 s on 4 vCPUs (Intel Xeon).", "Our DFT code, r²SCAN+rVV10 single point, 11 runs (spin-polarised, light settings): from 7 s (12 atoms, 96 k-points) to 3.2 min (48 atoms, 36 k-points) on 16 vCPUs, summing to 9.1 min.", "Our DFT code, r²SCAN+rVV10 relaxation, 5 runs (spin-polarised): from 52 s (12 atoms, 320 k-points, 2 steps) to 6.6 min (24 atoms, 160 k-points, 4 steps) on 16 vCPUs, summing to 11 min.", "Our DFT code, r²SCAN+rVV10 single point with band energies (24 atoms, 160 k-points, bands at 74 k-points, spin-polarised): 77 s on 16 vCPUs (AMD EPYC).", "Our DFT code, r²SCAN+rVV10 single point with density of states (24 atoms, 24 k-points, 192-point k-mesh for the density of states, spin-polarised): 91 s on 16 vCPUs (Intel Xeon).", "Our DFT code, r²SCAN+rVV10+SOC single point with density of states (24 atoms, 24 k-points, 192-point k-mesh for the density of states): 4.9 min on 16 vCPUs (Intel Xeon).", "Together these used 7.3 vCPU-hours."]}}